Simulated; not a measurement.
{"formula": "BaTi4S8", "space_group": "R-3m", "property": "magnetic ground state among collinear orders", "method": {"name": "r²SCAN", "program": "dft", "known_error": "On metals with no moment on V to Ni or in an f shell in our tests, it told rightly whether a magnet has a net moment or is an antiferromagnet in 4 of 7, gave moments to 7 of 18 that have no magnetic order, and made weak magnets' moments several times too large. Its competing phases and elements may have used any of our builds. Put on one zero, their energies agreed within 0.13 meV per atom in nine of ten, but about one magnetic run in fifty ended in another state."}, "notes": ["The moments are spins alone, and a site's is that within a sphere whose radius is about 0.4 of its atom's shortest bond.", "A label such as Ti1 counts that element's sites, in the structure's order.", "The polarisation is averaged over about 0.1 eV."], "caution": "Some of these results are doubtful; see the notes after them.", "structure": {"cell": {"a": 6.887, "c": 22.863}, "sites": [["Ba", "3a", 0, 0, 0], ["Ti", "3b", 0, 0, 0.5], ["Ti", "9d", 0.5, 0, 0.5], ["S", "6c", 0, 0, 0.2283], ["S", "18h", 0.1651, 0.8349, 0.5624]], "relaxed_in": "r²SCAN", "starting_structure": "a calculated one from the Alexandria database"}, "values": {"magnetic_order": "ferromagnetic", "kind_of_order_is_decided_in_this_method": false, "net_moment_μB_per_formula_unit": 0.55, "magnetisation_T": 0.021, "site_moments_μB": {"Ti1": 0.24, "Ti2": 0.06}, "spin_polarisation_at_fermi_level_percent": 3, "list_of_orders": [{"order": "spins opposed in all of the Ti1–Ti1 pairs at 8.60 Å", "energy_meV_per_magnetic_atom": -0.1}, {"order": "parallel spins", "energy_meV_per_magnetic_atom": 0}, {"order": "no moments", "energy_meV_per_magnetic_atom": 1.3}]}, "ground_state": {"method": "r²SCAN", "program": "dft", "energy_above_hull_meV_per_atom": 0}, "notes_on_the_results": {"notes": ["By their coarse meshes of k-points, the list's energies can be several meV off.", "The magnetic order is undecided, since the lowest states are too close to rank with confidence. One of them has opposed spins and no net moment, and the values are for another. DFT often gives a metal weak moments that the real one lacks, so this one's may not be real.", "No state is clearly lower than this one, of those found from seven collinear starts. The list's distances and energies, per magnetic atom, are from rougher runs with fewer k-points, on the structure relaxed from parallel spins. With the full k-points, and relaxed only where that promised a gain, the best other state lies 0.3 meV per magnetic atom lower. That is so slight that parallel spins are shown by convention. The atoms that count as magnetic here are 1/4 of the Ti."]}}